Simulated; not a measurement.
{"material": "Fm-3m HoS(100) on Fm-3m LaSe(100)", "family": "joints between two conductors", "design": {"substrate": "LaSe", "film": "HoS", "fit": 1}, "method": "One abrupt interface between two stoichiometric slabs in vacuum, at 0 K, with the film strained to the substrate. Indices are on the axes of each space group's standard setting. Each crystal was relaxed beforehand in r²SCAN+rVV10 in VASP. The learned potential PET-MAD ranked its faces and endings, and with D3 chose the arrangement, and but for magnetic metals and some other magnets set the film's thinning and inner displacements and each slab's far face, which DFT holds as they are. r²SCAN+rVV10 in our DFT code (PAW, 480 eV, dipole correction) relaxed up to 6 Å on each side of the interface, and the same atoms of each slab alone, for up to three pairs of endings. The values are those of the pair with the highest work of separation less the cost of its two cuts, which is the potential's less what the bare slabs gain in DFT.", "check_against_measurements": {"summary": "The works were compared with published values for 30 pairs. The 6 pairs of solid elements, whose values rest on estimated surface energies, were 0.27 J/m² off (root mean square), but the 24 of a metal on a carbide, nitride or boride, mostly measured as liquid drops and then raised by 28% (the median by which the solid metals' calculated surface energies exceed their liquids' measured surface tensions), were 1.3 J/m² too high on average, and their differences hardly beat predicting none (1.15 against 1.26 J/m²). The work functions of 41 faces, nearly all of elements, were 0.31 eV off, and 0.11 eV too low on average. Works between other compounds, and the distance, are unchecked. About a fifth of the library was added after this comparison: most of its magnets, ordered alloys and semimetals, every crystal of over 24 atoms, and those with Pr, Nd or a noble gas.", "properties": {"work of separation": {"bar": "missed, with an error in a change of 1.18 J/m², against a bar of 0.45 and 1.44 for predicting no change", "least_change_taken_as_resolved": "1.45 J/m²"}, "contact potential": {"bar": "missed, with an error in a change of 0.41 eV, against a bar of 0.30 and 0.82 for predicting no change", "least_change_taken_as_resolved": "0.45 eV"}}}, "warnings": ["The 4f electrons of Ho are held in the core, as for a trivalent atom, by pslibrary's PAW files with an added f projector that was set by agreement with VASP.", "Nothing tests how far the two crystals would react in time, or whether this interface could be grown. Other faces, endings or oxygen contents can give very different values."], "caution": "Some of these results are doubtful; see the notes after them.", "substrate": {"formula": "LaSe", "space_group": "Fm-3m", "lattice_lengths_A": [6.083, 6.083, 6.083], "face": "(100)", "cells_in_the_ending": 1, "outer_planes_before_relaxing": "LaSe, LaSe at 3.0 Å", "on_the_relaxed_bare_face": "each element's outermost atom lies at a depth of 0.0 Å for Se and 0.3 Å for La", "bare_work_function_eV": 2.35}, "film": {"formula": "HoS", "space_group": "Fm-3m", "lattice_lengths_A": [5.457, 5.457, 5.457], "face": "(100)", "cells_in_the_ending": 1, "outer_planes_before_relaxing": "HoS, HoS at 2.7 Å", "on_the_relaxed_bare_face": "each element's outermost atom lies at a depth of 0.0 Å for S and 0.4 Å for Ho", "note": "The lattice lengths are the unstrained crystal's, and the bare levels the strained film's.", "bare_work_function_eV": 2.33}, "fit": "5 cells of HoS(100) on 4 of LaSe(100), with [031] along [011], in 74.0 Å² and 82 atoms; the film is strained by −0.3% and −0.3% in the plane and +0.3% along its normal", "values": {"work_of_separation_J_per_m2": 0.71, "shortest_distance_across_A": 3.03, "contact_potential_eV": -0.02}, "standard_errors": {}, "definitions": {"work_of_separation_J_per_m2": "The energy to part the interface into two relaxed slabs, with the film still strained.", "shortest_distance_across_A": "The shortest distance between an atom of the substrate and one of the film.", "contact_potential_eV": "The film's work function less the substrate's, on the bare faces that join."}, "search": ["the learned potential PET-MAD, with D3's dispersion, relaxed 32 placings, and has a work of separation of 0.63 J/m² for this one", "LaSe ends, before relaxing and in one cell of its face, in LaSe, LaSe at 3.0 Å", "HoS ends, before relaxing and in one cell of its face, in HoS, HoS at 2.7 Å", "the potential has no spin, and was given Y in place of Ho"], "other_endings": [], "bonding": "shortest distance across 3.03 Å (S–La, the film's atom first); contacts within 1.17 times their covalent radii and 0.7 Å of both atoms' shortest: S–La 4.1 per nm² at 3.03–3.64 Å, Ho–Se 5.4 per nm² at 3.11–3.64 Å, Ho–La 5.4 per nm² at 3.59–3.88 Å", "structure": {"cell_A": [[8.603, 0.0, 0.0], [0.0, 8.603, 0.0], [0.0, 0.0, 38.4]], "symbols": "La Se La Se La Se La Se La Se La Se La Se La Se La Se La Se La Se La Se La Se La Se La Se La Se Ho S Ho S Ho S Ho S Ho S Ho S Ho S Ho S Ho S Ho S Ho S Ho S Ho S Ho S Ho S Ho S Ho S Ho S Ho S Ho S Ho S Ho S Ho S Ho S Ho S", "substrate_atoms": 32, "positions_from_the_learned_potential_A": [[2.15, 2.16, 7.72], [8.6, 0.01, 7.43], [8.6, 0.0, 10.58], [2.15, 2.15, 10.62], [2.16, 2.16, 13.62], [0.0, 8.6, 13.66], [0.02, 0.03, 16.67], [2.2, 2.18, 16.68], [2.15, 6.46, 7.72], [8.6, 4.31, 7.43], [8.6, 4.3, 10.58], [2.15, 6.46, 10.62], [2.15, 6.46, 13.62], [0.0, 4.3, 13.65], [0.02, 4.33, 16.69], [2.11, 6.49, 16.67], [6.45, 2.16, 7.72], [4.3, 0.01, 7.43], [4.3, 0.0, 10.58], [6.45, 2.15, 10.62], [6.47, 2.15, 13.63], [4.31, 0.01, 13.56], [4.34, 8.55, 16.45], [6.52, 2.12, 16.73], [6.45, 6.46, 7.72], [4.3, 4.31, 7.43], [4.3, 4.3, 10.58], [6.45, 6.46, 10.62], [6.45, 6.44, 13.63], [4.31, 4.3, 13.65], [4.31, 4.26, 16.65], [6.42, 6.38, 16.73], [5.86, 5.39, 30.65], [5.0, 2.81, 30.97], [5.0, 2.81, 28.09], [5.86, 5.39, 28.02], [5.86, 5.39, 25.3], [5.0, 2.81, 25.3], [4.98, 2.82, 22.5], [5.86, 5.4, 22.52], [5.95, 5.48, 19.77], [4.93, 2.89, 19.71], [7.58, 1.95, 30.65], [6.72, 7.98, 30.97], [6.72, 7.97, 28.09], [7.58, 1.95, 28.02], [7.58, 1.95, 25.3], [6.72, 7.98, 25.3], [6.72, 7.99, 22.5], [7.57, 1.96, 22.52], [7.48, 2.01, 19.77], [6.75, 8.05, 19.73], [2.42, 3.67, 30.65], [1.55, 1.09, 30.97], [1.55, 1.09, 28.09], [2.41, 3.67, 28.02], [2.42, 3.67, 25.3], [1.55, 1.09, 25.3], [1.55, 1.07, 22.51], [2.41, 3.67, 22.55], [2.35, 3.57, 19.85], [1.47, 1.0, 19.75], [4.14, 0.23, 30.65], [3.28, 6.26, 30.97], [3.28, 6.25, 28.09], [4.13, 0.23, 28.02], [4.14, 0.23, 25.3], [3.28, 6.25, 25.3], [3.28, 6.25, 22.53], [4.14, 0.23, 22.64], [4.11, 0.26, 20.04], [3.37, 6.22, 19.79], [0.7, 7.12, 30.65], [8.44, 4.53, 30.97], [8.44, 4.53, 28.09], [0.69, 7.12, 28.02], [0.69, 7.12, 25.3], [8.44, 4.53, 25.3], [8.44, 4.53, 22.45], [0.69, 7.11, 22.57], [0.79, 7.01, 19.88], [8.46, 4.51, 19.65]], "relaxed_positions_A": [[2.15, 2.16, 7.72], [8.6, 0.01, 7.43], [8.6, 0.0, 10.58], [2.15, 2.15, 10.62], [2.18, 2.14, 13.62], [0.03, 8.57, 13.62], [0.09, -0.03, 16.58], [2.25, 2.1, 16.69], [2.15, 6.46, 7.72], [8.6, 4.31, 7.43], [8.6, 4.3, 10.58], [2.15, 6.46, 10.62], [2.16, 6.43, 13.61], [0.02, 4.27, 13.65], [0.07, 4.27, 16.66], [2.2, 6.39, 16.66], [6.45, 2.16, 7.72], [4.3, 0.01, 7.43], [4.3, 0.0, 10.58], [6.45, 2.15, 10.62], [6.49, 2.12, 13.63], [4.32, -0.01, 13.57], [4.4, 8.46, 16.47], [6.58, 2.06, 16.76], [6.45, 6.46, 7.72], [4.3, 4.31, 7.43], [4.3, 4.3, 10.58], [6.45, 6.46, 10.62], [6.47, 6.42, 13.63], [4.33, 4.28, 13.63], [4.37, 4.18, 16.61], [6.49, 6.33, 16.76], [5.81, 5.44, 30.61], [4.95, 2.86, 30.93], [4.95, 2.86, 28.05], [5.81, 5.44, 27.98], [5.81, 5.44, 25.26], [4.95, 2.86, 25.26], [4.94, 2.88, 22.47], [5.82, 5.45, 22.52], [5.89, 5.52, 19.79], [4.89, 2.94, 19.7], [7.53, 2.0, 30.61], [6.67, 8.02, 30.93], [6.67, 8.02, 28.05], [7.53, 2.0, 27.98], [7.53, 2.0, 25.26], [6.67, 8.02, 25.26], [6.68, 8.04, 22.48], [7.52, 2.01, 22.51], [7.44, 2.05, 19.75], [6.68, 8.08, 19.74], [2.37, 3.72, 30.61], [1.51, 1.14, 30.93], [1.51, 1.14, 28.05], [2.37, 3.72, 27.98], [2.37, 3.72, 25.26], [1.51, 1.14, 25.26], [1.49, 1.13, 22.5], [2.36, 3.72, 22.55], [2.33, 3.66, 19.87], [1.43, 1.08, 19.77], [4.09, 0.28, 30.61], [3.23, 6.3, 30.93], [3.23, 6.3, 28.05], [4.09, 0.28, 27.98], [4.09, 0.28, 25.26], [3.23, 6.3, 25.26], [3.25, 6.3, 22.51], [4.09, 0.29, 22.6], [4.04, 0.34, 20.01], [3.3, 6.3, 19.81], [0.65, 7.16, 30.61], [8.39, 4.58, 30.93], [8.39, 4.58, 28.05], [0.65, 7.16, 27.98], [0.65, 7.16, 25.26], [8.39, 4.58, 25.26], [8.4, 4.58, 22.44], [0.65, 7.15, 22.56], [0.72, 7.08, 19.91], [8.42, 4.56, 19.66]], "largest_force_eV_per_A": 0.032}, "notes_on_the_results": {"known_limit": "Where our DFT code holds a lanthanide's 4f shell in the core, it uses pslibrary's PAW files with an added f projector. That projector was set by agreement with VASP, so a repeat in VASP isn't wholly independent. "}, "run_times": ["structure search with the learned potential PET-MAD and D3 (82 atoms): 77 s on 16 vCPUs (AMD EPYC).", "r²SCAN+rVV10 relaxation of a slab in our DFT code, 3 runs (32 to 82 atoms): 32 to 98 s each on 16 vCPUs (AMD EPYC, Intel Xeon).", "r²SCAN+rVV10 single point of a slab in our DFT code, 3 runs (32 to 82 atoms): 17 to 216 s each on 16 vCPUs (AMD EPYC, Intel Xeon)."]}